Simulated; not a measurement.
{"material": "amorphous Be₀.₇Zr₀.₃O₁.₃ on GaN", "family": "amorphous insulators on GaN and silicon carbide", "design": {"channel": "GaN", "host": "Be", "guest": "Zr", "share": 0.3, "nitrogen": 0}, "what": "one periodic stack of amorphous Be₀.₇Zr₀.₃O₁.₃ and GaN(0001), with two interfaces", "formula": "Be40Ga120Zr17H18N120O83", "method": "Quenched from the melt with the learned potential PET-MAD, and partly relaxed in r²SCAN with the channel's inner planes held. The barriers use this stack's line-up, HSE06 edges for the channel, and dielectric-dependent PBE0 edges for the vibrating glass. The channel is two mirrored halves, whose backs are capped with hydrogen and face each other across a gap.", "check_against_measurements": {"summary": "Barriers for holes were compared with 18 photoemission values from three groups, mostly of simple oxides on GaN. A change of insulator within one group's values was 0.63 eV off, against 1.03 eV for predicting no change, but among the metal oxides alone it was hardly better than predicting no change. Barriers for electrons failed the same check (1.6 eV off, no better than no change), and oxynitrides, the interface's own dipole and the other properties are unchecked.", "properties": {"barrier for holes": {"bar": "missed, with an error in a change of 0.63 eV, where 0.5 was allowed and predicting no change gives 1.03", "least_change_taken_as_resolved": "0.65 eV"}}, "failed": {"barrier for electrons": "an error in a change of 1.63 eV, against a bar of 0.50 and 1.60 for predicting no change"}}, "known_limit": "Against 12 measured cases on GaN and SiC, ten of this method's conduction edges were within about 0.8 eV, as often high as low. MgO's was about 3 eV too low, and that of an oxide of Al and Ti 1.5 eV too high. So a change in the barrier for electrons between insulators was no better than predicting none.", "caveats": ["By our own rule, a cell is partly crystallised if its cations' strongest Bragg peak is over half a perfect crystal's. Glassy ones have 0.15 to 0.4 of it, and some lie between.", "The hybrid's gaps of these glasses can miss those of real films by about 2 eV either way. Silica's is 9.9 eV against a measured 8.9 (Afanas'ev and Stesmans, 2000), and MgO's barriers on GaN are 2.3 eV for holes and 0.1 for electrons, against a measured 1.2 and 2.8 (Supardan and colleagues, 2019)."], "quench_ps": 13.8, "partly_crystallised": false, "strongest_bragg_peak_of_the_cations": 0.178, "barriers_ev": {"electrons": 2.026, "holes": 1.371}, "r2scan_gap_at_one_k_point_ev": 2.424, "largest_force_left_ev_angstrom": 0.322, "structure_from_learned_potential": {"lattice_angstrom": [[9.567, 5.524, 0.0], [-9.567, 5.524, 0.0], [0.0, 0.0, 45.045]], "sites_fractional": [["Ga", 0.9978, 0.4953, 0.6237], ["Ga", 0.1601, 0.8243, 0.6204], ["Ga", 0.9962, 0.9966, 0.6226], ["Ga", 0.1618, 0.3257, 0.6217], ["Ga", 0.3312, 0.6657, 0.6191], ["Ga", 0.3265, 0.1554, 0.6229], ["Ga", 0.4861, 0.4903, 0.629], ["Ga", 0.6658, 0.8311, 0.6222], ["Ga", 0.4994, 0.9966, 0.6238], ["Ga", 0.6671, 0.3288, 0.6225], ["Ga", 0.8326, 0.6601, 0.6205], ["Ga", 0.8328, 0.1624, 0.6234], ["N", 0.1609, 0.66, 0.6073], ["N", 0.3305, 0.9925, 0.6086], ["N", 0.165, 0.1612, 0.6078], ["N", 0.3302, 0.494, 0.6093], ["N", 0.5016, 0.8338, 0.6077], ["N", 0.4946, 0.3287, 0.6119], ["N", 0.6574, 0.6549, 0.6115], ["N", 0.8323, 0.998, 0.6077], ["N", 0.6668, 0.1629, 0.6089], ["N", 0.8321, 0.4928, 0.6071], ["N", 0.9954, 0.831, 0.6078], ["N", 0.9976, 0.329, 0.6086], ["Ga", 0.1651, 0.6653, 0.5645], ["Ga", 0.3337, 0.9994, 0.5653], ["Ga", 0.1663, 0.1656, 0.565], ["Ga", 0.3337, 0.4985, 0.5655], ["Ga", 0.5013, 0.8349, 0.5649], ["Ga", 0.4992, 0.3336, 0.5666], ["Ga", 0.6643, 0.6644, 0.5663], ["Ga", 0.8336, 0.0005, 0.565], ["Ga", 0.6672, 0.1661, 0.5655], ["Ga", 0.8337, 0.4986, 0.5647], ["Ga", 0.9994, 0.8338, 0.5647], ["Ga", 0.9993, 0.3328, 0.5654], ["N", 0.0, 0.5, 0.551], ["N", 0.1667, 0.8333, 0.551], ["N", 0.0, 0.0, 0.551], ["N", 0.1667, 0.3333, 0.551], ["N", 0.3333, 0.6667, 0.551], ["N", 0.3333, 0.1667, 0.551], ["N", 0.5, 0.5, 0.551], ["N", 0.6667, 0.8333, 0.551], ["N", 0.5, 0.0, 0.551], ["N", 0.6667, 0.3333, 0.551], ["N", 0.8333, 0.6667, 0.551], ["N", 0.8333, 0.1667, 0.551], ["Ga", 0.0, 0.5, 0.5076], ["Ga", 0.1667, 0.8333, 0.5076], ["Ga", 0.0, 0.0, 0.5076], ["Ga", 0.1667, 0.3333, 0.5076], ["Ga", 0.3333, 0.6667, 0.5076], ["Ga", 0.3333, 0.1667, 0.5076], ["Ga", 0.5, 0.5, 0.5076], ["Ga", 0.6667, 0.8333, 0.5076], ["Ga", 0.5, 0.0, 0.5076], ["Ga", 0.6667, 0.3333, 0.5076], ["Ga", 0.8333, 0.6667, 0.5076], ["Ga", 0.8333, 0.1667, 0.5076], ["N", 0.1667, 0.6667, 0.4934], ["N", 0.3333, 1.0, 0.4934], ["N", 0.1667, 0.1667, 0.4934], ["N", 0.3333, 0.5, 0.4934], ["N", 0.5, 0.8333, 0.4934], ["N", 0.5, 0.3333, 0.4934], ["N", 0.6667, 0.6667, 0.4934], ["N", 0.8333, 1.0, 0.4934], ["N", 0.6667, 0.1667, 0.4934], ["N", 0.8333, 0.5, 0.4934], ["N", 0.0, 0.8333, 0.4934], ["N", 1.0, 0.3333, 0.4934], ["Ga", 0.1667, 0.6667, 0.4499], ["Ga", 0.3333, 1.0, 0.4499], ["Ga", 0.1667, 0.1667, 0.4499], ["Ga", 0.3333, 0.5, 0.4499], ["Ga", 0.5, 0.8333, 0.4499], ["Ga", 0.5, 0.3333, 0.4499], ["Ga", 0.6667, 0.6667, 0.4499], ["Ga", 0.8333, 1.0, 0.4499], ["Ga", 0.6667, 0.1667, 0.4499], ["Ga", 0.8333, 0.5, 0.4499], ["Ga", 0.0, 0.8333, 0.4499], ["Ga", 1.0, 0.3333, 0.4499], ["N", 0.0, 0.5, 0.4357], ["N", 0.1667, 0.8333, 0.4357], ["N", 0.0, 0.0, 0.4357], ["N", 0.1667, 0.3333, 0.4357], ["N", 0.3333, 0.6667, 0.4357], ["N", 0.3333, 0.1667, 0.4357], ["N", 0.5, 0.5, 0.4357], ["N", 0.6667, 0.8333, 0.4357], ["N", 0.5, 0.0, 0.4357], ["N", 0.6667, 0.3333, 0.4357], ["N", 0.8333, 0.6667, 0.4357], ["N", 0.8333, 0.1667, 0.4357], ["Ga", 0.0, 0.5, 0.3923], ["Ga", 0.1667, 0.8333, 0.3923], ["Ga", 0.0, 0.0, 0.3923], ["Ga", 0.1667, 0.3333, 0.3923], ["Ga", 0.3333, 0.6667, 0.3923], ["Ga", 0.3333, 0.1667, 0.3923], ["Ga", 0.5, 0.5, 0.3923], ["Ga", 0.6667, 0.8333, 0.3923], ["Ga", 0.5, 0.0, 0.3923], ["Ga", 0.6667, 0.3333, 0.3923], ["Ga", 0.8333, 0.6667, 0.3923], ["Ga", 0.8333, 0.1667, 0.3923], ["N", 0.1667, 0.6667, 0.378], ["N", 0.3333, 1.0, 0.378], ["N", 0.1667, 0.1667, 0.378], ["N", 0.3333, 0.5, 0.378], ["N", 0.5, 0.8333, 0.378], ["N", 0.5, 0.3333, 0.378], ["N", 0.6667, 0.6667, 0.378], ["N", 0.8333, 1.0, 0.378], ["N", 0.6667, 0.1667, 0.378], ["N", 0.8333, 0.5, 0.378], ["N", 0.0, 0.8333, 0.378], ["N", 1.0, 0.3333, 0.378], ["H", 0.3333, 1.0, 0.3554], ["H", 0.1667, 0.1667, 0.3554], ["H", 0.3333, 0.5, 0.3554], ["H", 0.5, 0.8333, 0.3554], ["H", 0.6667, 0.6667, 0.3554], ["H", 0.6667, 0.1667, 0.3554], ["H", 0.8333, 0.5, 0.3554], ["H", 0.0, 0.8333, 0.3554], ["H", 1.0, 0.3333, 0.3554], ["Ga", 0.0022, 0.5026, 0.0015], ["Ga", 0.1717, 0.8349, 0.9997], ["Ga", 0.0037, 0.0064, 0.9993], ["Ga", 0.1713, 0.3394, 0.9976], ["Ga", 0.3346, 0.6665, 0.9989], ["Ga", 0.3369, 0.1704, 0.0013], ["Ga", 0.5041, 0.4991, 0.9991], ["Ga", 0.6693, 0.8329, 0.9997], ["Ga", 0.498, 0.9972, 0.002], ["Ga", 0.6684, 0.3326, 0.0026], ["Ga", 0.8354, 0.6636, 0.9977], ["Ga", 0.8331, 0.1687, 0.0011], ["N", 0.1705, 0.6695, 0.015], ["N", 0.3336, 0.0017, 0.0151], ["N", 0.1685, 0.1727, 0.0138], ["N", 0.3383, 0.5024, 0.0134], ["N", 0.5016, 0.8309, 0.0139], ["N", 0.5028, 0.335, 0.0152], ["N", 0.6706, 0.6663, 0.013], ["N", 0.8356, 0.0018, 0.0141], ["N", 0.6655, 0.1639, 0.0153], ["N", 0.8354, 0.5002, 0.015], ["N", 0.0017, 0.8353, 0.0119], ["N", 0.0027, 0.3338, 0.0135], ["Ga", 0.1678, 0.6675, 0.0578], ["Ga", 0.3329, 0.0, 0.058], ["Ga", 0.1666, 0.168, 0.0572], ["Ga", 0.334, 0.5003, 0.057], ["Ga", 0.5, 0.8322, 0.0574], ["Ga", 0.5001, 0.3338, 0.0581], ["Ga", 0.6674, 0.6662, 0.0568], ["Ga", 0.8337, 0.0, 0.0575], ["Ga", 0.6665, 0.1661, 0.0583], ["Ga", 0.834, 0.5007, 0.0579], ["Ga", 1.0, 0.8333, 0.0566], ["Ga", 0.0011, 0.3334, 0.0573], ["N", 0.0, 0.5, 0.0719], ["N", 0.1667, 0.8333, 0.0719], ["N", 0.0, 0.0, 0.0719], ["N", 0.1667, 0.3333, 0.0719], ["N", 0.3333, 0.6667, 0.0719], ["N", 0.3333, 0.1667, 0.0719], ["N", 0.5, 0.5, 0.0719], ["N", 0.6667, 0.8333, 0.0719], ["N", 0.5, 0.0, 0.0719], ["N", 0.6667, 0.3333, 0.0719], ["N", 0.8333, 0.6667, 0.0719], ["N", 0.8333, 0.1667, 0.0719], ["Ga", 0.0, 0.5, 0.1153], ["Ga", 0.1667, 0.8333, 0.1153], ["Ga", 0.0, 0.0, 0.1153], ["Ga", 0.1667, 0.3333, 0.1153], ["Ga", 0.3333, 0.6667, 0.1153], ["Ga", 0.3333, 0.1667, 0.1153], ["Ga", 0.5, 0.5, 0.1153], ["Ga", 0.6667, 0.8333, 0.1153], ["Ga", 0.5, 0.0, 0.1153], ["Ga", 0.6667, 0.3333, 0.1153], ["Ga", 0.8333, 0.6667, 0.1153], ["Ga", 0.8333, 0.1667, 0.1153], ["N", 0.1667, 0.6667, 0.1295], ["N", 0.3333, 1.0, 0.1295], ["N", 0.1667, 0.1667, 0.1295], ["N", 0.3333, 0.5, 0.1295], ["N", 0.5, 0.8333, 0.1295], ["N", 0.5, 0.3333, 0.1295], ["N", 0.6667, 0.6667, 0.1295], ["N", 0.8333, 1.0, 0.1295], ["N", 0.6667, 0.1667, 0.1295], ["N", 0.8333, 0.5, 0.1295], ["N", 0.0, 0.8333, 0.1295], ["N", 1.0, 0.3333, 0.1295], ["Ga", 0.1667, 0.6667, 0.173], ["Ga", 0.3333, 1.0, 0.173], ["Ga", 0.1667, 0.1667, 0.173], ["Ga", 0.3333, 0.5, 0.173], ["Ga", 0.5, 0.8333, 0.173], ["Ga", 0.5, 0.3333, 0.173], ["Ga", 0.6667, 0.6667, 0.173], ["Ga", 0.8333, 1.0, 0.173], ["Ga", 0.6667, 0.1667, 0.173], ["Ga", 0.8333, 0.5, 0.173], ["Ga", 0.0, 0.8333, 0.173], ["Ga", 1.0, 0.3333, 0.173], ["N", 0.0, 0.5, 0.1872], ["N", 0.1667, 0.8333, 0.1872], ["N", 0.0, 0.0, 0.1872], ["N", 0.1667, 0.3333, 0.1872], ["N", 0.3333, 0.6667, 0.1872], ["N", 0.3333, 0.1667, 0.1872], ["N", 0.5, 0.5, 0.1872], ["N", 0.6667, 0.8333, 0.1872], ["N", 0.5, 0.0, 0.1872], ["N", 0.6667, 0.3333, 0.1872], ["N", 0.8333, 0.6667, 0.1872], ["N", 0.8333, 0.1667, 0.1872], ["Ga", 0.0, 0.5, 0.2306], ["Ga", 0.1667, 0.8333, 0.2306], ["Ga", 0.0, 0.0, 0.2306], ["Ga", 0.1667, 0.3333, 0.2306], ["Ga", 0.3333, 0.6667, 0.2306], ["Ga", 0.3333, 0.1667, 0.2306], ["Ga", 0.5, 0.5, 0.2306], ["Ga", 0.6667, 0.8333, 0.2306], ["Ga", 0.5, 0.0, 0.2306], ["Ga", 0.6667, 0.3333, 0.2306], ["Ga", 0.8333, 0.6667, 0.2306], ["Ga", 0.8333, 0.1667, 0.2306], ["N", 0.1667, 0.6667, 0.2448], ["N", 0.3333, 1.0, 0.2448], ["N", 0.1667, 0.1667, 0.2448], ["N", 0.3333, 0.5, 0.2448], ["N", 0.5, 0.8333, 0.2448], ["N", 0.5, 0.3333, 0.2448], ["N", 0.6667, 0.6667, 0.2448], ["N", 0.8333, 1.0, 0.2448], ["N", 0.6667, 0.1667, 0.2448], ["N", 0.8333, 0.5, 0.2448], ["N", 0.0, 0.8333, 0.2448], ["N", 1.0, 0.3333, 0.2448], ["H", 0.3333, 1.0, 0.2675], ["H", 0.1667, 0.1667, 0.2675], ["H", 0.3333, 0.5, 0.2675], ["H", 0.5, 0.8333, 0.2675], ["H", 0.6667, 0.6667, 0.2675], ["H", 0.6667, 0.1667, 0.2675], ["H", 0.8333, 0.5, 0.2675], ["H", 0.0, 0.8333, 0.2675], ["H", 1.0, 0.3333, 0.2675], ["Zr", 0.5863, 0.6577, 0.7566], ["Be", 0.6081, 0.6181, 0.8265], ["O", 0.4795, 0.9807, 0.9607], ["O", 0.6812, 0.1891, 0.8521], ["Be", 0.3206, 0.6665, 0.9147], ["Be", 0.322, 0.1471, 0.7003], ["O", 0.9808, 0.148, 0.7815], ["Zr", 0.1449, 0.1698, 0.753], ["O", 0.7568, 0.624, 0.8252], ["Be", 0.0531, 0.5, 0.8302], ["O", 0.3128, 0.6732, 0.9578], ["Zr", 0.3636, 0.1745, 0.8165], ["O", 0.7744, 0.1816, 0.7792], ["O", 0.9416, 0.8637, 0.7957], ["O", 0.0006, 0.6404, 0.8133], ["O", 0.4782, 0.2207, 0.7087], ["Be", 0.4971, 0.3205, 0.7397], ["Be", 0.281, 0.8825, 0.7284], ["Zr", 0.0212, 0.026, 0.824], ["O", 0.865, 0.6316, 0.6593], ["O", 0.1516, 0.2916, 0.6628], ["O", 0.438, 0.4685, 0.6728], ["O", 0.0232, 0.843, 0.9214], ["Be", 0.6788, 0.4564, 0.823], ["Be", 0.1039, 0.5652, 0.8778], ["O", 0.7068, 0.8678, 0.6612], ["Be", 0.6369, 0.0965, 0.7972], ["Zr", 0.3539, 0.4033, 0.9271], ["O", 0.0059, 0.4056, 0.8021], ["O", 0.8556, 0.5197, 0.9083], ["O", 0.4439, 0.2402, 0.8611], ["O", 0.0145, 0.4837, 0.6644], ["O", 0.695, 0.8491, 0.9592], ["Be", 0.9253, 0.4928, 0.7924], ["Be", 0.6863, 0.8296, 0.6937], ["Zr", 0.1894, 0.0394, 0.9331], ["Zr", 0.8285, 0.0054, 0.937], ["O", 0.2514, 0.9433, 0.8062], ["O", 0.2275, 0.97, 0.7094], ["Zr", 0.6326, 0.1377, 0.9361], ["O", 0.8563, 0.9293, 0.8985], ["Be", 0.793, 0.3812, 0.7425], ["Be", 0.2755, 0.3673, 0.6877], ["Zr", 0.3691, 0.6535, 0.6974], ["Be", 0.6024, 0.8428, 0.7904], ["O", 0.3913, 0.58, 0.9032], ["O", 0.8215, 0.3069, 0.7151], ["O", 0.3858, 0.9623, 0.7556], ["O", 0.7758, 0.6891, 0.8902], ["Be", 0.1399, 0.1444, 0.6739], ["O", 0.1379, 0.8133, 0.6616], ["O", 0.8516, 0.1605, 0.6657], ["Be", 0.628, 0.3177, 0.788], ["Be", 0.73, 0.7981, 0.8835], ["O", 0.5088, 0.0363, 0.6635], ["O", 0.529, 0.1487, 0.7944], ["Be", 0.5462, 0.5216, 0.7017], ["Zr", 0.0281, 0.6608, 0.9307], ["O", 0.9955, 0.0172, 0.6639], ["O", 0.6022, 0.7915, 0.8699], ["O", 0.4866, 0.464, 0.7357], ["Be", 0.7934, 0.341, 0.8411], ["O", 0.6412, 0.3347, 0.7531], ["O", 0.9739, 0.7165, 0.7122], ["O", 0.1968, 0.3928, 0.9567], ["O", 0.6817, 0.42, 0.8584], ["O", 0.0304, 0.5206, 0.9614], ["Be", 0.9045, 0.823, 0.9032], ["Be", 0.3432, 0.836, 0.9482], ["O", 0.2382, 0.2118, 0.9061], ["O", 0.3506, 0.6925, 0.6584], ["O", 0.0268, 0.9679, 0.7444], ["O", 0.5151, 0.4801, 0.9581], ["Be", 0.3519, 0.9203, 0.8913], ["O", 0.1961, 0.0876, 0.8499], ["O", 0.3772, 0.9107, 0.8584], ["Be", 0.5988, 0.256, 0.871], ["O", 0.3593, 0.823, 0.9139], ["O", 0.6894, 0.346, 0.6634], ["O", 0.3623, 0.1936, 0.7596], ["O", 0.3269, 0.1752, 0.961], ["O", 0.3053, 0.0259, 0.9002], ["Zr", 0.8101, 0.075, 0.744], ["O", 0.5784, 0.6892, 0.8007], ["Be", 0.4499, 0.1184, 0.7635], ["O", 0.0124, 0.0395, 0.9576], ["O", 0.9388, 0.4472, 0.8568], ["Zr", 0.6183, 0.172, 0.6939], ["Be", 0.0819, 0.879, 0.7283], ["Be", 0.8116, 0.6515, 0.7201], ["Be", 0.2197, 0.9546, 0.6753], ["Be", 0.9311, 0.2544, 0.7908], ["O", 0.4961, 0.7837, 0.7601], ["O", 0.1399, 0.7974, 0.7519], ["O", 0.5215, 0.43, 0.9032], ["O", 0.8386, 0.6234, 0.9577], ["O", 0.6651, 0.3146, 0.9616], ["O", 0.2694, 0.1059, 0.6632], ["O", 0.2161, 0.4598, 0.7052], ["Zr", 0.1876, 0.8004, 0.8413], ["Be", 0.8768, 0.8603, 0.7646], ["O", 0.0074, 0.217, 0.7277], ["O", 0.8065, 0.9572, 0.708], ["O", 0.6968, 0.5393, 0.7012], ["O", 0.7872, 0.7056, 0.7492], ["O", 0.8073, 0.1589, 0.9596], ["Zr", 0.9984, 0.3345, 0.6908], ["Be", 0.486, 0.6296, 0.8743], ["Zr", 0.8739, 0.6066, 0.8644], ["O", 0.0787, 0.6979, 0.8825], ["O", 0.2305, 0.218, 0.7064], ["O", 0.8637, 0.0442, 0.8431], ["Be", 0.1605, 0.5153, 0.9477], ["Be", 0.9991, 0.7104, 0.677], ["Be", 0.251, 0.8907, 0.7756], ["O", 0.7507, 0.8972, 0.7677], ["O", 0.5341, 0.3729, 0.8063], ["Be", 0.2969, 0.143, 0.8785], ["O", 0.6167, 0.2584, 0.9062], ["O", 0.1505, 0.5579, 0.9126], ["O", 0.3499, 0.8027, 0.7159], ["O", 0.1953, 0.1757, 0.7992], ["Be", 0.9187, 0.7355, 0.8144], ["O", 0.5105, 0.535, 0.8528], ["O", 0.6137, 0.0331, 0.7268], ["Be", 0.0113, 0.657, 0.7429], ["Be", 0.4779, 0.894, 0.7406], ["Zr", 0.6765, 0.4574, 0.9314], ["O", 0.606, 0.9568, 0.8124], ["Be", 0.5276, 0.4147, 0.868], ["O", 0.57, 0.6936, 0.7082], ["Be", 0.7507, 0.4964, 0.6746], ["Zr", 0.6755, 0.0005, 0.8558], ["O", 0.7009, 0.0483, 0.9065], ["O", 0.1981, 0.8436, 0.9582], ["Be", 0.8507, 0.0084, 0.6744], ["O", 0.9942, 0.8197, 0.8463], ["O", 0.77, 0.3953, 0.8084], ["O", 0.9203, 0.5156, 0.7564], ["O", 0.1893, 0.6117, 0.8464]]}, "structure_after_r2scan": {"lattice_angstrom": [[9.567, 5.524, 0.0], [-9.567, 5.524, 0.0], [0.0, 0.0, 45.045]], "sites_fractional": [["Ga", 0.9987, 0.4964, 0.624], ["Ga", 0.1605, 0.826, 0.6209], ["Ga", 0.9967, 0.9983, 0.6227], ["Ga", 0.1628, 0.3276, 0.6219], ["Ga", 0.3325, 0.6679, 0.6197], ["Ga", 0.3272, 0.1572, 0.6233], ["Ga", 0.4871, 0.4929, 0.6295], ["Ga", 0.6668, 0.8329, 0.6227], ["Ga", 0.5011, 0.9994, 0.6244], ["Ga", 0.6678, 0.3312, 0.6231], ["Ga", 0.8333, 0.6616, 0.6209], ["Ga", 0.834, 0.1648, 0.6235], ["N", 0.162, 0.6619, 0.6077], ["N", 0.3314, 0.9941, 0.609], ["N", 0.1658, 0.1627, 0.6079], ["N", 0.3313, 0.4963, 0.6096], ["N", 0.5029, 0.8362, 0.608], ["N", 0.495, 0.3305, 0.6121], ["N", 0.6586, 0.657, 0.6116], ["N", 0.833, 0.9998, 0.6078], ["N", 0.6678, 0.1655, 0.6091], ["N", 0.8331, 0.4947, 0.6075], ["N", 0.9961, 0.8324, 0.608], ["N", 0.9987, 0.3306, 0.6086], ["Ga", 0.1652, 0.6655, 0.5648], ["Ga", 0.3338, 0.9995, 0.5655], ["Ga", 0.1664, 0.1658, 0.5651], ["Ga", 0.3339, 0.4989, 0.5658], ["Ga", 0.5014, 0.8353, 0.5651], ["Ga", 0.4992, 0.3338, 0.5668], ["Ga", 0.6643, 0.6645, 0.5665], ["Ga", 0.8336, 0.0006, 0.5652], ["Ga", 0.6673, 0.1665, 0.5658], ["Ga", 0.8338, 0.4988, 0.565], ["Ga", 0.9994, 0.8339, 0.5649], ["Ga", 0.9994, 0.333, 0.5655], ["N", 0.0, 0.5, 0.551], ["N", 0.1667, 0.8333, 0.551], ["N", 0.0, 0.0, 0.551], ["N", 0.1667, 0.3333, 0.551], ["N", 0.3333, 0.6667, 0.551], ["N", 0.3333, 0.1667, 0.551], ["N", 0.5, 0.5, 0.551], ["N", 0.6667, 0.8333, 0.551], ["N", 0.5, 0.0, 0.551], ["N", 0.6667, 0.3333, 0.551], ["N", 0.8333, 0.6667, 0.551], ["N", 0.8333, 0.1667, 0.551], ["Ga", 0.0, 0.5, 0.5076], ["Ga", 0.1667, 0.8333, 0.5076], ["Ga", 0.0, 0.0, 0.5076], ["Ga", 0.1667, 0.3333, 0.5076], ["Ga", 0.3333, 0.6667, 0.5076], ["Ga", 0.3333, 0.1667, 0.5076], ["Ga", 0.5, 0.5, 0.5076], ["Ga", 0.6667, 0.8333, 0.5076], ["Ga", 0.5, 0.0, 0.5076], ["Ga", 0.6667, 0.3333, 0.5076], ["Ga", 0.8333, 0.6667, 0.5076], ["Ga", 0.8333, 0.1667, 0.5076], ["N", 0.1667, 0.6667, 0.4934], ["N", 0.3333, 1.0, 0.4934], ["N", 0.1667, 0.1667, 0.4934], ["N", 0.3333, 0.5, 0.4934], ["N", 0.5, 0.8333, 0.4934], ["N", 0.5, 0.3333, 0.4934], ["N", 0.6667, 0.6667, 0.4934], ["N", 0.8333, 1.0, 0.4934], ["N", 0.6667, 0.1667, 0.4934], ["N", 0.8333, 0.5, 0.4934], ["N", 0.0, 0.8333, 0.4934], ["N", 1.0, 0.3333, 0.4934], ["Ga", 0.1667, 0.6667, 0.4499], ["Ga", 0.3333, 1.0, 0.4499], ["Ga", 0.1667, 0.1667, 0.4499], ["Ga", 0.3333, 0.5, 0.4499], ["Ga", 0.5, 0.8333, 0.4499], ["Ga", 0.5, 0.3333, 0.4499], ["Ga", 0.6667, 0.6667, 0.4499], ["Ga", 0.8333, 1.0, 0.4499], ["Ga", 0.6667, 0.1667, 0.4499], ["Ga", 0.8333, 0.5, 0.4499], ["Ga", 0.0, 0.8333, 0.4499], ["Ga", 1.0, 0.3333, 0.4499], ["N", 0.0, 0.5, 0.4357], ["N", 0.1667, 0.8333, 0.4357], ["N", 0.0, 0.0, 0.4357], ["N", 0.1667, 0.3333, 0.4357], ["N", 0.3333, 0.6667, 0.4357], ["N", 0.3333, 0.1667, 0.4357], ["N", 0.5, 0.5, 0.4357], ["N", 0.6667, 0.8333, 0.4357], ["N", 0.5, 0.0, 0.4357], ["N", 0.6667, 0.3333, 0.4357], ["N", 0.8333, 0.6667, 0.4357], ["N", 0.8333, 0.1667, 0.4357], ["Ga", 0.0, 0.5, 0.3923], ["Ga", 0.1667, 0.8333, 0.3923], ["Ga", 0.0, 0.0, 0.3923], ["Ga", 0.1667, 0.3333, 0.3923], ["Ga", 0.3333, 0.6667, 0.3923], ["Ga", 0.3333, 0.1667, 0.3923], ["Ga", 0.5, 0.5, 0.3923], ["Ga", 0.6667, 0.8333, 0.3923], ["Ga", 0.5, 0.0, 0.3923], ["Ga", 0.6667, 0.3333, 0.3923], ["Ga", 0.8333, 0.6667, 0.3923], ["Ga", 0.8333, 0.1667, 0.3923], ["N", 0.1667, 0.6667, 0.378], ["N", 0.3333, 1.0, 0.378], ["N", 0.1667, 0.1667, 0.378], ["N", 0.3333, 0.5, 0.378], ["N", 0.5, 0.8333, 0.378], ["N", 0.5, 0.3333, 0.378], ["N", 0.6667, 0.6667, 0.378], ["N", 0.8333, 1.0, 0.378], ["N", 0.6667, 0.1667, 0.378], ["N", 0.8333, 0.5, 0.378], ["N", 0.0, 0.8333, 0.378], ["N", 1.0, 0.3333, 0.378], ["H", 0.3333, 1.0, 0.3554], ["H", 0.1667, 0.1667, 0.3554], ["H", 0.3333, 0.5, 0.3554], ["H", 0.5, 0.8333, 0.3554], ["H", 0.6667, 0.6667, 0.3554], ["H", 0.6667, 0.1667, 0.3554], ["H", 0.8333, 0.5, 0.3554], ["H", 0.0, 0.8333, 0.3554], ["H", 1.0, 0.3333, 0.3554], ["Ga", 0.002, 0.5055, 0.0015], ["Ga", 0.1715, 0.8375, 0.9996], ["Ga", 0.0027, 0.0079, 0.9995], ["Ga", 0.1699, 0.3422, 0.9979], ["Ga", 0.3355, 0.6698, 0.9992], ["Ga", 0.3357, 0.175, 0.0004], ["Ga", 0.5047, 0.5016, 0.9993], ["Ga", 0.6693, 0.8348, 0.9992], ["Ga", 0.4985, 0.0009, 0.0019], ["Ga", 0.6688, 0.3352, 0.002], ["Ga", 0.8351, 0.6659, 0.9978], ["Ga", 0.8337, 0.1693, 0.0002], ["N", 0.1713, 0.6728, 0.0151], ["N", 0.3335, 0.0059, 0.0145], ["N", 0.1674, 0.1748, 0.0139], ["N", 0.3385, 0.5047, 0.0134], ["N", 0.5027, 0.8346, 0.0139], ["N", 0.503, 0.3365, 0.015], ["N", 0.6709, 0.669, 0.0131], ["N", 0.8349, 0.0029, 0.0141], ["N", 0.6671, 0.1668, 0.0148], ["N", 0.8349, 0.5025, 0.015], ["N", 0.0017, 0.8371, 0.0121], ["N", 0.0014, 0.3359, 0.0135], ["Ga", 0.1679, 0.668, 0.0578], ["Ga", 0.3329, 0.0008, 0.0577], ["Ga", 0.1665, 0.1682, 0.0572], ["Ga", 0.3341, 0.5006, 0.057], ["Ga", 0.5003, 0.8327, 0.0574], ["Ga", 0.5001, 0.3338, 0.0579], ["Ga", 0.6674, 0.6668, 0.0569], ["Ga", 0.8335, 0.0002, 0.0574], ["Ga", 0.6669, 0.1666, 0.058], ["Ga", 0.8337, 0.5008, 0.0579], ["Ga", 1.0, 0.8335, 0.0566], ["Ga", 0.0007, 0.3334, 0.0572], ["N", 0.0, 0.5, 0.0719], ["N", 0.1667, 0.8333, 0.0719], ["N", 0.0, 0.0, 0.0719], ["N", 0.1667, 0.3333, 0.0719], ["N", 0.3333, 0.6667, 0.0719], ["N", 0.3333, 0.1667, 0.0719], ["N", 0.5, 0.5, 0.0719], ["N", 0.6667, 0.8333, 0.0719], ["N", 0.5, 0.0, 0.0719], ["N", 0.6667, 0.3333, 0.0719], ["N", 0.8333, 0.6667, 0.0719], ["N", 0.8333, 0.1667, 0.0719], ["Ga", 0.0, 0.5, 0.1153], ["Ga", 0.1667, 0.8333, 0.1153], ["Ga", 0.0, 0.0, 0.1153], ["Ga", 0.1667, 0.3333, 0.1153], ["Ga", 0.3333, 0.6667, 0.1153], ["Ga", 0.3333, 0.1667, 0.1153], ["Ga", 0.5, 0.5, 0.1153], ["Ga", 0.6667, 0.8333, 0.1153], ["Ga", 0.5, 0.0, 0.1153], ["Ga", 0.6667, 0.3333, 0.1153], ["Ga", 0.8333, 0.6667, 0.1153], ["Ga", 0.8333, 0.1667, 0.1153], ["N", 0.1667, 0.6667, 0.1295], ["N", 0.3333, 1.0, 0.1295], ["N", 0.1667, 0.1667, 0.1295], ["N", 0.3333, 0.5, 0.1295], ["N", 0.5, 0.8333, 0.1295], ["N", 0.5, 0.3333, 0.1295], ["N", 0.6667, 0.6667, 0.1295], ["N", 0.8333, 1.0, 0.1295], ["N", 0.6667, 0.1667, 0.1295], ["N", 0.8333, 0.5, 0.1295], ["N", 0.0, 0.8333, 0.1295], ["N", 1.0, 0.3333, 0.1295], ["Ga", 0.1667, 0.6667, 0.173], ["Ga", 0.3333, 1.0, 0.173], ["Ga", 0.1667, 0.1667, 0.173], ["Ga", 0.3333, 0.5, 0.173], ["Ga", 0.5, 0.8333, 0.173], ["Ga", 0.5, 0.3333, 0.173], ["Ga", 0.6667, 0.6667, 0.173], ["Ga", 0.8333, 1.0, 0.173], ["Ga", 0.6667, 0.1667, 0.173], ["Ga", 0.8333, 0.5, 0.173], ["Ga", 0.0, 0.8333, 0.173], ["Ga", 1.0, 0.3333, 0.173], ["N", 0.0, 0.5, 0.1872], ["N", 0.1667, 0.8333, 0.1872], ["N", 0.0, 0.0, 0.1872], ["N", 0.1667, 0.3333, 0.1872], ["N", 0.3333, 0.6667, 0.1872], ["N", 0.3333, 0.1667, 0.1872], ["N", 0.5, 0.5, 0.1872], ["N", 0.6667, 0.8333, 0.1872], ["N", 0.5, 0.0, 0.1872], ["N", 0.6667, 0.3333, 0.1872], ["N", 0.8333, 0.6667, 0.1872], ["N", 0.8333, 0.1667, 0.1872], ["Ga", 0.0, 0.5, 0.2306], ["Ga", 0.1667, 0.8333, 0.2306], ["Ga", 0.0, 0.0, 0.2306], ["Ga", 0.1667, 0.3333, 0.2306], ["Ga", 0.3333, 0.6667, 0.2306], ["Ga", 0.3333, 0.1667, 0.2306], ["Ga", 0.5, 0.5, 0.2306], ["Ga", 0.6667, 0.8333, 0.2306], ["Ga", 0.5, 0.0, 0.2306], ["Ga", 0.6667, 0.3333, 0.2306], ["Ga", 0.8333, 0.6667, 0.2306], ["Ga", 0.8333, 0.1667, 0.2306], ["N", 0.1667, 0.6667, 0.2448], ["N", 0.3333, 1.0, 0.2448], ["N", 0.1667, 0.1667, 0.2448], ["N", 0.3333, 0.5, 0.2448], ["N", 0.5, 0.8333, 0.2448], ["N", 0.5, 0.3333, 0.2448], ["N", 0.6667, 0.6667, 0.2448], ["N", 0.8333, 1.0, 0.2448], ["N", 0.6667, 0.1667, 0.2448], ["N", 0.8333, 0.5, 0.2448], ["N", 0.0, 0.8333, 0.2448], ["N", 1.0, 0.3333, 0.2448], ["H", 0.3333, 1.0, 0.2675], ["H", 0.1667, 0.1667, 0.2675], ["H", 0.3333, 0.5, 0.2675], ["H", 0.5, 0.8333, 0.2675], ["H", 0.6667, 0.6667, 0.2675], ["H", 0.6667, 0.1667, 0.2675], ["H", 0.8333, 0.5, 0.2675], ["H", 0.0, 0.8333, 0.2675], ["H", 1.0, 0.3333, 0.2675], ["Zr", 0.5941, 0.6737, 0.7587], ["Be", 0.588, 0.6111, 0.8287], ["O", 0.4789, 0.9884, 0.9607], ["O", 0.6663, 0.1779, 0.8516], ["Be", 0.3297, 0.6717, 0.9191], ["Be", 0.3209, 0.1514, 0.7013], ["O", 0.9815, 0.1548, 0.7827], ["Zr", 0.1453, 0.1739, 0.7538], ["O", 0.7371, 0.6196, 0.8273], ["Be", 0.0433, 0.4824, 0.8342], ["O", 0.3149, 0.6824, 0.9584], ["Zr", 0.3577, 0.1702, 0.8175], ["O", 0.7664, 0.1735, 0.7827], ["O", 0.9313, 0.8668, 0.7995], ["O", 0.9792, 0.6468, 0.8168], ["O", 0.4772, 0.2274, 0.7089], ["Be", 0.4956, 0.3268, 0.7406], ["Be", 0.2812, 0.8843, 0.7287], ["Zr", 0.0182, 0.04, 0.8242], ["O", 0.8633, 0.6354, 0.66], ["O", 0.1559, 0.2957, 0.6628], ["O", 0.4396, 0.4754, 0.6744], ["O", 0.0192, 0.8499, 0.9171], ["Be", 0.6651, 0.4531, 0.8241], ["Be", 0.1322, 0.5935, 0.8809], ["O", 0.7087, 0.8699, 0.6617], ["Be", 0.6286, 0.0918, 0.8015], ["Zr", 0.3452, 0.3898, 0.9294], ["O", 0.9987, 0.4084, 0.8038], ["O", 0.8527, 0.5108, 0.9094], ["O", 0.4317, 0.2321, 0.8618], ["O", 0.0138, 0.4829, 0.6645], ["O", 0.6917, 0.8458, 0.9585], ["Be", 0.9168, 0.4964, 0.795], ["Be", 0.6879, 0.8372, 0.6947], ["Zr", 0.1829, 0.0344, 0.9332], ["Zr", 0.8276, 0.9954, 0.9352], ["O", 0.2406, 0.9399, 0.8063], ["O", 0.2261, 0.9719, 0.71], ["Zr", 0.6369, 0.1416, 0.9361], ["O", 0.8456, 0.9216, 0.8947], ["Be", 0.789, 0.383, 0.744], ["Be", 0.2763, 0.3719, 0.6881], ["Zr", 0.3702, 0.656, 0.698], ["Be", 0.5455, 0.8179, 0.7967], ["O", 0.3885, 0.5761, 0.9064], ["O", 0.8205, 0.3137, 0.716], ["O", 0.3832, 0.9676, 0.7558], ["O", 0.7649, 0.6729, 0.8919], ["Be", 0.1414, 0.1486, 0.674], ["O", 0.136, 0.8168, 0.6621], ["O", 0.8542, 0.1645, 0.6656], ["Be", 0.6194, 0.3137, 0.7892], ["Be", 0.7159, 0.7784, 0.8864], ["O", 0.5128, 0.0422, 0.664], ["O", 0.5212, 0.1447, 0.7956], ["Be", 0.5487, 0.5293, 0.7037], ["Zr", 0.0183, 0.6669, 0.9307], ["O", 0.997, 0.0214, 0.664], ["O", 0.5939, 0.7809, 0.8711], ["O", 0.4924, 0.4752, 0.7375], ["Be", 0.7782, 0.3285, 0.8404], ["O", 0.6341, 0.3276, 0.7542], ["O", 0.9723, 0.7194, 0.7131], ["O", 0.1925, 0.3982, 0.9573], ["O", 0.6656, 0.4113, 0.8592], ["O", 0.0295, 0.5295, 0.9616], ["Be", 0.9265, 0.8363, 0.8896], ["Be", 0.345, 0.8443, 0.9481], ["O", 0.226, 0.203, 0.9059], ["O", 0.3541, 0.6967, 0.6589], ["O", 0.0305, 0.9688, 0.7469], ["O", 0.5152, 0.4824, 0.9586], ["Be", 0.3465, 0.9178, 0.8917], ["O", 0.1852, 0.074, 0.8504], ["O", 0.3544, 0.9011, 0.8585], ["Be", 0.5875, 0.2472, 0.8714], ["O", 0.3677, 0.8288, 0.9143], ["O", 0.6892, 0.3504, 0.6639], ["O", 0.3595, 0.1969, 0.7595], ["O", 0.3182, 0.1927, 0.9602], ["O", 0.3033, 0.0247, 0.9012], ["Zr", 0.8072, 0.0759, 0.7459], ["O", 0.5585, 0.6834, 0.8028], ["Be", 0.4505, 0.1244, 0.7637], ["O", 0.0075, 0.0336, 0.9579], ["O", 0.9169, 0.4316, 0.8564], ["Zr", 0.6171, 0.1766, 0.6952], ["Be", 0.0818, 0.8804, 0.7293], ["Be", 0.811, 0.6526, 0.722], ["Be", 0.2197, 0.958, 0.6759], ["Be", 0.9242, 0.2547, 0.793], ["O", 0.4895, 0.7911, 0.7634], ["O", 0.1397, 0.796, 0.7524], ["O", 0.5087, 0.418, 0.9042], ["O", 0.8383, 0.6312, 0.9575], ["O", 0.6675, 0.3199, 0.9611], ["O", 0.2703, 0.1094, 0.6638], ["O", 0.2151, 0.4629, 0.7052], ["Zr", 0.1679, 0.8021, 0.8421], ["Be", 0.88, 0.8598, 0.7663], ["O", 0.0046, 0.2188, 0.7287], ["O", 0.808, 0.9676, 0.708], ["O", 0.6976, 0.5429, 0.7024], ["O", 0.7916, 0.7016, 0.7521], ["O", 0.8097, 0.1524, 0.9588], ["Zr", 0.997, 0.3356, 0.6919], ["Be", 0.4738, 0.6211, 0.8767], ["Zr", 0.8606, 0.5887, 0.8653], ["O", 0.071, 0.695, 0.8833], ["O", 0.2287, 0.2211, 0.707], ["O", 0.8709, 0.0685, 0.8434], ["Be", 0.1569, 0.521, 0.9481], ["Be", 0.9969, 0.7156, 0.6778], ["Be", 0.2488, 0.8926, 0.7757], ["O", 0.7551, 0.8937, 0.7645], ["O", 0.5233, 0.3681, 0.8071], ["Be", 0.2867, 0.1353, 0.8792], ["O", 0.6116, 0.253, 0.9061], ["O", 0.1565, 0.5693, 0.9141], ["O", 0.3525, 0.806, 0.7167], ["O", 0.195, 0.1808, 0.8001], ["Be", 0.8939, 0.7345, 0.818], ["O", 0.4894, 0.5227, 0.8545], ["O", 0.6126, 0.0375, 0.7282], ["Be", 0.0077, 0.6573, 0.7445], ["Be", 0.4776, 0.8992, 0.7422], ["Zr", 0.6737, 0.4631, 0.9307], ["O", 0.5937, 0.9484, 0.8162], ["Be", 0.5125, 0.4051, 0.8691], ["O", 0.5726, 0.7029, 0.7099], ["Be", 0.75, 0.5004, 0.6755], ["Zr", 0.682, 0.9978, 0.8588], ["O", 0.6998, 0.0472, 0.9064], ["O", 0.1949, 0.851, 0.9576], ["Be", 0.8523, 0.0132, 0.6745], ["O", 0.9683, 0.8168, 0.854], ["O", 0.759, 0.3943, 0.8092], ["O", 0.9147, 0.5171, 0.7585], ["O", 0.1785, 0.6088, 0.8474]]}, "definitions": "The barrier for holes is the channel's valence edge less the insulator's, and that for electrons is the insulator's conduction edge less the channel's. By our own rule, the glass's valence edge passes over one filled level for every 20 anions, which in oxides usually puts it 0.2 to 0.7 eV under the highest, and with nitrogen can put it further. Its conduction edge passes over up to as many empty levels that are spread over fewer than ten atoms.", "run_times": ["r²SCAN and HSE06 on the channel's crystal (4 atoms): 11 s on 16 vCPUs (Intel Xeon).", "melt, quench and vibrations of the glass with PET-MAD, 6 runs (124 atoms): 2,640 to 2,899 s each on 4 vCPUs (AMD EPYC).", "r²SCAN relaxation of the glass in the DFT code, 6 runs (124 atoms): 126 to 358 s each on 16 vCPUs (AMD EPYC, Intel Xeon).", "levels of the glass in the DFT code, once with HSE06 and twice with dielectric-dependent PBE0, 6 runs (124 atoms): 159 to 272 s each on 16 vCPUs (AMD EPYC, Intel Xeon).", "melt and quench of the insulator on the channel with PET-MAD, 10 runs (308 atoms): 1,597 to 2,443 s each on 16 vCPUs (AMD EPYC).", "r²SCAN relaxation of the stack in the DFT code, 10 runs (398 atoms): 273 to 1,484 s each on 16 vCPUs (AMD EPYC, Intel Xeon)."]}